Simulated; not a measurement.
{"formula": "Ca2MnTaO6", "space_group": "P-1", "property": "band gap", "method": {"name": "HSE06, without phonons or spin–orbit coupling, but for the values that name the coupling", "program": "dft", "known_error": "In our tests on 44 magnetic insulators of 3d metals, HSE06 missed the measured gap, mostly an edge of absorption, by 0.7 eV on average, and was usually too wide."}, "notes": ["Whether the gap is direct is judged in the zone of the magnetic cell, which is twice as large as the crystal's primitive cell and folds its bands.", "Excitations within a partly filled d shell can absorb light far below this gap.", "That is with the moments along c, and is only an estimate, since a magnet's band edges may be other states in the two methods.", "The remaining notes are on the crystal's structure and ground state.", "r²SCAN+U can choose the wrong magnetic order, or give one to a crystal that really has none."], "caution": "The crystal's structure or ground state is in some doubt; see the notes after the results.", "structure": {"cell": {"a": 5.494, "b": 5.646, "c": 7.575, "alpha": 89.64, "beta": 89.79, "gamma": 85.92}, "sites": [["Ca", "2i", -0.0003, 0.4499, 0.7515], ["Ca", "2i", 0.4838, 0.0511, 0.2501], ["Mn", "1a", 0, 0, 0], ["Mn", "1h", 0.5, 0.5, 0.5], ["Ta", "1b", 0, 0, 0.5], ["Ta", "1e", 0.5, 0.5, 0], ["O", "2i", 0.0893, 0.0281, 0.7539], ["O", "2i", 0.1833, 0.2791, 0.4501], ["O", "2i", 0.2172, 0.3146, 0.0436], ["O", "2i", 0.2955, 0.8009, 0.0449], ["O", "2i", 0.3033, 0.7937, 0.4541], ["O", "2i", 0.4137, 0.5292, 0.7455]], "relaxed_in": "r²SCAN+U (U = 1.7 eV on Mn)", "starting_structure": "a guess, made by putting other elements into another crystal's structure, and relaxing or resizing it with learned potentials"}, "values": {"band_gap_eV": 2.93, "gap_type": "indirect", "least_direct_gap_eV": 3.0, "band_gap_with_spin_orbit_eV": 2.92, "sizes_of_the_largest_moments_within_atomic_spheres_μB": {"Mn": 3.33}}, "ground_state": {"method": "r²SCAN+U", "program": "dft", "energy_above_hull_meV_per_atom": 0, "band_gap_eV": 1.46, "band_gap_with_spin_orbit_eV": 1.46, "magnetic_order": "antiferromagnetic"}, "notes_on_the_results": {"notes": ["The gap with spin–orbit coupling is HSE06's, less the 0.01 eV that the coupling takes from the gap in r²SCAN+U on this structure.", "The remaining notes are on the crystal's structure and ground state.", "In rougher runs, whose k-points may differ, another magnetic order lies only 1.3 meV per Mn above the one that is given, and has a gap in r²SCAN+U that is about 0.4 eV narrower."]}, "run_times": {"this_property": ["HSE06 single point with band energies (40 atoms, 18 k-points, bands at 9 k-points, spin-polarised): 1.7 min on 32 vCPUs (AMD EPYC)."]}}